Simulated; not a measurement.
{"formula": "Au(SeO3)Cl", "space_group": "P-1", "property": "orbital make-up of the electronic states", "method": {"name": "r²SCAN+rVV10, with Löwdin's projections of the states", "program": "our DFT code", "known_error": "In our tests on 61 crystals, our DFT code and VASP agreed within 0.05 eV on a centre and 1 point on a share nine times in ten, but another choice of orbitals often changes a share by 10 to 60% of itself, and typically moves a centre by 0.1 eV, or by 0.3 for an early metal's d and 0.7 for a metal's p."}, "notes": ["Our DFT code projects the states on free atoms' orbitals, made orthogonal by Löwdin's method, and our own script averages over energy, so counts and shares are approximate.", "A shell's centre is the mean energy of the middle 80% of its filled states, over all its element's atoms, and its marks are the means around their 10% and 90% points. Its count includes its share of the bonds, so a formally empty shell has one too.", "What a shell has below the lowest energy that is counted, as in the 2s bands of N, O and F, is left out, so its count can be short.", "Energies are from the valence-band top, and states are counted down to −12 eV. A shell may have gaps between its marks, so its centre is a mean and needn't be a level. Weight in a distant band can pull a mark far out, and the centre too.", "The shares of the highest filled and the lowest empty state are means over any states that are degenerate with them. Those within 0.3 eV can differ, since a flatter band nearby can outweigh that state.", "The rest of the states lies in shells that aren't named, such as most elements' outer s, or in no orbital, as between the atoms. Most metals' empty p shells aren't projected on, so their neighbours' counts and shares take in part of that weight.", "These states are calculated without spin–orbit coupling, which would split Au 5d and Se 4p.", "The remaining notes are on the crystal's structure and ground state.", "In our tests on compounds of Rh, Ir, Pd, Pt or Au with oxygen or a halogen, the gap in r²SCAN+rVV10 was typically 30 to 50% narrower than HSE06's, which may itself be too wide."], "values": {"filled_shells": {"Au 5d": {"electrons_per_atom": 8.9, "centre_eV": -3.42, "lower_mark_eV": -6.2, "upper_mark_eV": -0.8}, "Se 4p": {"electrons_per_atom": 2.1, "centre_eV": -4.95, "lower_mark_eV": -7.3, "upper_mark_eV": -1.3}, "Cl 3p": {"electrons_per_atom": 5.4, "centre_eV": -1.49, "lower_mark_eV": -4.3, "upper_mark_eV": -0.2}, "O 2p": {"electrons_per_atom": 4.8, "centre_eV": -3.2, "lower_mark_eV": -7.2, "upper_mark_eV": -0.7}}, "shares_within_0.3_eV_of_the_valence_band_top_percent": {"Cl 3p": 46, "O 2p": 29, "Au 5d": 20, "Se 4p": 2, "the rest": 3}, "shares_within_0.3_eV_of_the_conduction_band_bottom_percent": {"Au 5d": 39, "O 2p": 31, "Cl 3p": 12, "Se 4p": 7, "the rest": 11}, "shares_of_the_highest_filled_state_percent": {"Cl 3p": 67, "Au 5d": 21, "O 2p": 10, "the rest": 1}, "shares_of_the_lowest_empty_state_percent": {"Au 5d": 39, "O 2p": 29, "Cl 3p": 12, "Se 4p": 8, "the rest": 12}}, "structure": {"cell": {"a": 4.171, "b": 9.725, "c": 10.543, "alpha": 80.25, "beta": 87.65, "gamma": 86.92}, "sites": [["Au", "1a", 0, 0, 0], ["Au", "1b", 0, 0, 0.5], ["Au", "2i", 0.003, 0.5801, 0.1864], ["Se", "2i", 0.2212, 0.7134, 0.8982], ["Se", "2i", 0.3072, 0.1337, 0.7263], ["Cl", "2i", 0.2719, 0.1992, 0.432], ["Cl", "2i", 0.357, 0.497, 0.654], ["O", "2i", 0.0288, 0.7628, 0.2457], ["O", "2i", 0.0864, 0.0043, 0.6831], ["O", "2i", 0.0695, 0.3982, 0.1261], ["O", "2i", 0.0886, 0.1706, 0.0699], ["O", "2i", 0.3447, 0.6468, 0.0502], ["O", "2i", 0.3766, 0.0459, 0.8788]], "relaxed_in": "r²SCAN+rVV10", "starting_structure": "a measured one from the Crystallography Open Database"}, "ground_state": {"method": "r²SCAN+rVV10", "program": "our DFT code", "energy_above_hull_meV_per_atom": 0, "magnetic_order": "none"}, "run_times": {"this_property": ["Our DFT code, r²SCAN+rVV10 single point with density of states (24 atoms, 54 k-points, 468-point k-mesh for the density of states): 93 s on 16 vCPUs (AMD EPYC)."]}}